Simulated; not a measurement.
{"formula": "Y3AsSe2", "space_group": "Immm", "property": "orbital make-up of the electronic states", "method": {"name": "r²SCAN, with Löwdin's projections of the states", "program": "our DFT code", "known_error": "In our tests on 61 crystals, our DFT code and VASP agreed within 0.05 eV on a centre and 1 point on a share nine times in ten, but another choice of orbitals often changes a share by 10 to 60% of itself, and typically moves a centre by 0.1 eV, or by 0.3 for an early metal's d and 0.7 for a metal's p."}, "notes": ["Our DFT code projects the states on free atoms' orbitals, made orthogonal by Löwdin's method, and our own script averages over energy, so counts and shares are approximate.", "A shell's centre is the mean energy of the middle 80% of its filled states, over all its element's atoms, and its marks are the means around their 10% and 90% points. Its count includes its share of the bonds, so a formally empty shell has one too.", "Energies are from the Fermi level, and states are counted down to −17 eV. A shell may have gaps between its marks, so its centre is a mean and needn't be a level. Weight in a distant band can pull a mark far out, and the centre too.", "Densities of states are of both spins, and are converged to about 5%, except beside narrow peaks and in dips. Those at the Fermi level are averaged over about 0.1 eV, so beside a steep edge they take in its tail.", "The rest of the states lies in shells that aren't named, such as most elements' outer s, or in no orbital, as between the atoms. Most metals' empty p shells aren't projected on, so their neighbours' counts and shares take in part of that weight.", "The d shell of Y is wide enough to take in part of the neighbours' states, so its weight in the filled states and at the Fermi level can be too high.", "These states are calculated without spin–orbit coupling, which would split Se 4p."], "values": {"filled_shells": {"Y 4d": {"electrons_per_atom": 2.1, "centre_eV": null, "lower_mark_eV": null, "upper_mark_eV": -0.4}, "As 4s": {"electrons_per_atom": 1.5, "centre_eV": -11.68, "lower_mark_eV": -11.9, "upper_mark_eV": -11.2}, "As 4p": {"electrons_per_atom": 3.9, "centre_eV": -3.53, "lower_mark_eV": -4.9, "upper_mark_eV": -2.9}, "Se 4p": {"electrons_per_atom": 4.6, "centre_eV": -5.13, "lower_mark_eV": -6.1, "upper_mark_eV": -3.9}}, "states_at_the_fermi_level_per_eV_per_atom": 0.39, "mean_states_per_eV_per_atom_in_ranges_from_the_fermi_level": {"−1.5 to 0 eV": 0.21, "−0.3 to 0 eV": 0.35, "0 to 0.3 eV": 0.44, "0 to 1.5 eV": 0.6}, "shares_at_the_fermi_level_percent": {"Y 4d": 84, "Se 4p": 6, "As 4p": 3, "the rest": 6}, "states_at_the_fermi_level_per_eV_per_atom_of_its_element": {"Y 4d": 0.67, "As 4s": 0.004, "As 4p": 0.075, "Se 4p": 0.071}}, "structure": {"cell": {"a": 4.09, "b": 5.769, "c": 12.31}, "sites": [["Y", "2a", 0, 0, 0], ["Y", "4i", 0, 0, 0.3414], ["As", "2d", 0.5, 0, 0.5], ["Se", "4j", 0.5, 0, 0.1687]], "relaxed_in": "r²SCAN", "starting_structure": "a calculated one from the Alexandria database"}, "ground_state": {"method": "r²SCAN", "program": "our DFT code", "energy_above_hull_meV_per_atom": 0, "magnetic_order": "none"}, "notes_on_the_results": {"notes": ["Part of Y 4d lies far down, among the s bands, which pull its lower mark down to −10.3 eV, and can pull its centre too, which comes out at −3.83 eV, so neither is given as a value.", "Within 1.5 eV of the Fermi level the density of states, per eV and atom and averaged over about 0.1 eV, is highest (0.92) at the upper end of that range. Within 1.5 eV of the Fermi level it is lowest (0.070) at the lower end of that range."]}, "run_times": {"this_property": ["Our DFT code, r²SCAN single point with density of states (6 atoms, 9×9×9 k-mesh, 17×17×17 k-mesh for the density of states): 23 s on 16 vCPUs (AMD EPYC)."]}}